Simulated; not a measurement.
{"formula": "Sr2MgSbO6", "space_group": "Fm-3m", "property": "Bader charges", "method": {"name": "r²SCAN, with Bader's analysis of the density", "program": "our DFT code", "known_error": "In our tests on over 100 crystals, our DFT code's and VASP's mean charges of an element differed by 0.01 e in the median, and by about 0.3 e at most, in perchlorates, where our DFT code's match a calculation with all the electrons."}, "notes": ["A Bader charge is not an oxidation state: in a salt it's usually smaller, and in an alloy it also counts how the atoms share the space.", "Our own script averages the atoms' charges, and gives any maximum of the density on a bond between two like atoms of a non-metal or metalloid to those atoms.", "Electrons between the atoms, as in an electride, count as an atom's unless the density has a maximum there.", "The values leave out spin–orbit coupling.", "The remaining notes are on the crystal's structure and ground state.", "r²SCAN can give a metal moments that are too large, or that the real one lacks, and can choose the wrong order."], "caution": "The crystal's structure or ground state is in some doubt; see the notes after the results.", "structure": {"cell": {"a": 7.991}, "sites": [["Sr", "8c", 0.25, 0.25, 0.25], ["Mg", "4a", 0, 0, 0], ["Sb", "4b", 0.5, 0.5, 0.5], ["O", "24e", 0.2545, 0, 0]], "relaxed_in": "r²SCAN", "starting_structure": "a calculated one from the Open Quantum Materials Database"}, "values": {"mean_charges_e": {"Sr": 1.64, "Mg": 1.77, "Sb": 3.09, "O": -1.36}, "mean_basin_volumes_Å3": {"Sr": 16.3, "Mg": 4.3, "Sb": 8.3, "O": 13.7}}, "ground_state": {"method": "r²SCAN", "program": "our DFT code", "energy_above_hull_meV_per_atom": 38, "magnetic_order": "ferromagnetic", "kind_of_order_is_decided_in_this_method": false}, "notes_on_the_results": {"notes": ["The remaining notes are on the crystal's structure and ground state.", "The magnetic order is undecided, since the lowest states are too close to rank with confidence.", "The crystal's carriers and moments are those of holes in its anions' p bands. A functional without exact exchange spreads such holes too far, and so can a hybrid on the same symmetric structure. A real crystal would probably trap them, on single anions or in bonds between two, and not be a magnetic metal."]}, "run_times": {"this_property": ["Our DFT code, r²SCAN single point with Bader charges (10 atoms, 9×9×9 k-mesh, spin-polarised): 24 s on 4 vCPUs (AMD EPYC)."]}}